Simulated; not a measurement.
{"material": "Ni(111) on HfO₂(111) (baddeleyite structure)", "family": "metal films on oxides and halides", "design": {"metal": "Ni(111)", "substrate": "HfO2(111)"}, "interface": "Ni(111) on HfO₂(111) (baddeleyite structure)", "metal_structure": "fcc", "model": "A clean film on a clean face, at 0 K. It is strained to a common cell with at least six of its atoms to a layer, and never to a smaller one or a multiple of that, even where the two lattices match, so it usually meets the face at many different sites. The work of adhesion is the work to part them, or twice the metal's surface energy if that is less. The contact angle follows from it by the Young–Dupré equation.", "method": "r²SCAN+rVV10 with PAW at 450 eV, in the DFT code. The learned potential PET-MAD searched for the face's reconstruction and the film's placing, and DFT relaxed the lowest that it found, with the ceramic's lower half held and the film's outer layers rigid. There is no dipole correction. Each material's crystal and surface energy, and an insulator's band edges, were calculated once beforehand, and aren't among this design's timed runs.", "check_against_measurements": {"summary": "The work of adhesion was compared with published wetting, mostly read at second hand (Harding 1970, Ogino 1973, Li 1992, Gladkikh 2015, and others). Nearly all is of liquid drops, whose works were divided by 0.78, the median ratio of the liquids' measured tensions to the calculated surface energies. On 46 pairs, changes were 0.73 J/m² off, against 0.84 for predicting none, but changes of substrate alone were no better than predicting none, and Fe, Co and Ni on silica came out about 1 J/m² too low. So the least change is supported only for a change of metal. A single contact angle, fitted to all pairs, does better, at 0.60. Pairs that reacted in the laboratory were left out, though some are allowed here, such as Ti on MgO. The angle was not scored, and the height and the barrier are unchecked. Three pairs that were found later, on Y₂O₃ and BaTiO₃, were missed by 0.4 to 0.6 J/m², and leave those figures nearly as they are. Only 16 of the listed crystals were compared, so the rest are unchecked, as are films of Sb, Bi and compounds.", "properties": {"work of adhesion": {"bar": "missed, with an error in a change of 0.73 J/m² where at most 0.45 was allowed, and 73% of signs right where 80% were needed", "least_change_taken_as_resolved": "0.8 J/m²"}}, "failed": {"a work of adhesion's change between two substrates": "an error in a change of 0.68 J/m², against a bar of 0.45 and 0.60 for predicting no change"}}, "warnings": ["The pair was screened for reactions by a potential with no spin, which can miss this metal's."], "work_of_adhesion_J_per_m2": 1.51, "work_to_part_J_per_m2": 1.51, "work_to_part_before_sides_relax_J_per_m2": 1.93, "work_to_part_by_PET_MAD_J_per_m2": 1.12, "given_back_as_sides_relax_J_per_m2": {"film": 0.13, "ceramic": 0.28}, "contact_angle_degrees": 113, "metal_surface_energy_J_per_m2": 2.47, "ceramic_surface_energy_mean_of_both_faces_J_per_m2": 1.7, "first_layer_above_highest_ceramic_atom_angstrom": 1.42, "first_layer_to_nearest_ceramic_atom": {"Ni–O": {"least_angstrom": 1.93, "mean_angstrom": 2.33, "film_atoms": 18, "film_atoms_near_the_least": 11, "near_means_within_angstrom": 0.35}, "Ni–Hf": {"least_angstrom": 2.7, "mean_angstrom": 3.01, "film_atoms": 18, "film_atoms_near_the_least": 12, "near_means_within_angstrom": 0.35}}, "in_the_top_angstrom_of_a_cell_of_the_bare_face": "4 O and 1 Hf", "area_angstrom2": 97.4, "film_principal_strains": [0.0699, -0.0279], "angle_as_laid_between_film_shortest_in_plane_bond_and_face_shortest_repeat_degrees": 8.2, "k_mesh": [4, 2, 1], "electron_barrier_with_HSE06_edges_eV": 2.0, "ceramic_HSE06_gap_on_its_mesh_eV": 5.71, "barrier_range_over_the_middle_atoms_eV": 0.99, "barrier_definition": "The bulk's HSE06 conduction edge, lined up on the electrostatic potential at the slab's middle atoms, less the slab's r²SCAN+rVV10 Fermi level. The range is the span of those atoms' line-ups. That span is between single sites of a thin, relaxed slab, and isn't the mean's error. In 173 test designs the innermost atoms alone moved the mean by at most about 0.25 eV.", "bulk_HSE06_and_r2SCAN_edges_seconds_on_16_CPUs": 60, "crystals": ["HfO₂ is indexed in P21/c, with a = 5.092 Å, b = 5.184 Å, c = 5.259 Å, β = 99.3°, as DFT relaxed it."], "structure_relaxed_by_PET_MAD": {"cell_angstrom": [[-3.101, 6.702, 0.0], [-11.432, -6.702, 0.0], [0.0, 0.0, 26.292]], "elements": ["O", "O", "O", "O", "O", "O", "O", "O", "Hf", "Hf", "Hf", "Hf", "Hf", "Hf", "Hf", "Hf", "O", "O", "O", "O", "O", "O", "O", "O", "O", "O", "O", "O", "O", "O", "O", "O", "Hf", "Hf", "Hf", "Hf", "Hf", "Hf", "Hf", "Hf", "O", "O", "O", "O", "O", "O", "O", "O", "O", "O", "O", "O", "O", "O", "O", "O", "Hf", "Hf", "Hf", "Hf", "Hf", "Hf", "Hf", "Hf", "O", "O", "O", "O", "O", "O", "O", "O", "Ni", "Ni", "Ni", "Ni", "Ni", "Ni", "Ni", "Ni", "Ni", "Ni", "Ni", "Ni", "Ni", "Ni", "Ni", "Ni", "Ni", "Ni", "Ni", "Ni", "Ni", "Ni", "Ni", "Ni", "Ni", "Ni", "Ni", "Ni", "Ni", "Ni", "Ni", "Ni", "Ni", "Ni", "Ni", "Ni", "Ni", "Ni", "Ni", "Ni", "Ni", "Ni", "Ni", "Ni", "Ni", "Ni", "Ni", "Ni", "Ni", "Ni", "Ni", "Ni", "Ni", "Ni", "Ni", "Ni", "Ni", "Ni", "Ni", "Ni", "Ni", "Ni", "Ni", "Ni", "Ni", "Ni", "Ni", "Ni", "Ni", "Ni", "Ni", "Ni"], "positions_angstrom": [[-3.96, 3.54, 5.5], [-8.126, -3.162, 5.5], [-8.328, 2.864, 5.762], [-12.493, -3.838, 5.762], [-3.152, -1.296, 5.832], [-10.419, -1.296, 5.832], [-6.62, -0.48, 6.024], [-13.886, -0.48, 6.024], [-4.305, 5.24, 6.432], [-8.47, -1.462, 6.432], [-4.905, -1.871, 6.506], [-12.171, -1.871, 6.506], [-2.942, 2.302, 6.684], [-10.209, 2.302, 6.684], [-6.9, 1.568, 6.77], [-11.066, -5.134, 6.77], [-1.537, 0.674, 7.08], [-8.804, 0.674, 7.08], [-4.849, 1.566, 7.152], [-9.015, -5.136, 7.152], [-2.656, 4.088, 7.614], [-6.821, -2.614, 7.614], [-6.973, 3.426, 7.744], [-11.138, -3.276, 7.744], [-4.659, -0.916, 8.302], [-11.925, -0.916, 8.302], [-4.828, 5.121, 8.471], [-8.993, -1.581, 8.471], [-6.836, 0.906, 8.705], [-11.001, -5.796, 8.705], [-2.926, 1.838, 8.887], [-10.193, 1.838, 8.887], [-4.829, 0.87, 9.251], [-12.096, 0.87, 9.251], [-1.436, 0.379, 9.336], [-8.703, 0.379, 9.336], [-6.686, 4.411, 9.484], [-10.852, -2.291, 9.484], [-3.253, 3.916, 9.608], [-7.435, -2.775, 9.594], [-5.127, 2.948, 9.98], [-9.322, -3.74, 9.961], [-5.438, -2.804, 10.157], [-12.703, -2.802, 10.199], [-3.272, -0.353, 10.35], [-10.545, -0.353, 10.361], [-3.433, 5.716, 10.511], [-7.605, -0.985, 10.537], [-1.134, 1.373, 11.132], [-8.409, 1.342, 11.113], [-5.362, 0.732, 11.333], [-12.641, 0.761, 11.306], [-3.243, 3.215, 11.727], [-7.421, -3.442, 11.642], [-6.574, 4.086, 11.748], [-10.744, -2.561, 11.797], [-8.51, 3.141, 12.117], [-12.656, -3.533, 12.183], [-5.105, 2.618, 12.19], [-9.275, -4.048, 12.152], [-0.038, -0.038, 12.299], [-7.302, -0.056, 12.33], [-3.819, -0.576, 12.366], [-11.1, -0.481, 12.399], [-5.69, -1.487, 12.735], [-12.98, -1.4, 12.722], [-1.838, -0.726, 12.893], [-9.124, -0.568, 13.013], [-6.987, 1.898, 13.022], [-11.108, -4.814, 13.075], [-3.984, 1.18, 13.484], [-11.161, 1.396, 13.319], [-9.109, 0.19, 14.832], [-10.179, 2.486, 14.704], [-11.823, 0.721, 14.96], [-13.32, -1.169, 14.672], [-14.94, -2.93, 14.92], [-11.222, 4.718, 14.896], [-12.831, 3.014, 14.998], [-14.409, 1.196, 14.855], [-16.003, -0.743, 14.756], [-17.545, -2.568, 14.913], [-7.61, 2.219, 14.788], [-13.89, 5.15, 14.987], [-15.481, 3.375, 14.968], [-17.03, 1.566, 14.834], [-18.6, -0.344, 15.027], [-8.713, 4.517, 14.633], [-19.607, 1.937, 14.958], [-9.724, 6.675, 15.041], [-7.878, 0.755, 16.853], [-8.87, 2.981, 16.68], [-10.368, 1.059, 16.825], [-12.037, -0.746, 16.829], [-13.575, -2.595, 16.868], [-9.884, 5.175, 16.847], [-11.403, 3.281, 16.833], [-13.043, 1.47, 16.878], [-14.585, -0.386, 16.712], [-16.157, -2.229, 16.838], [-17.727, -4.089, 16.838], [-12.463, 5.521, 16.86], [-14.081, 3.7, 16.903], [-15.656, 1.836, 16.824], [-17.145, -0.017, 16.853], [-18.778, -1.855, 16.84], [-18.204, 2.233, 16.871], [-19.792, 0.398, 16.928], [-6.46, 1.116, 18.791], [-7.494, 3.35, 18.791], [-9.055, 1.488, 18.791], [-10.615, -0.374, 18.791], [-12.176, -2.236, 18.791], [-8.528, 5.583, 18.791], [-10.088, 3.722, 18.791], [-11.649, 1.86, 18.791], [-13.21, -0.002, 18.791], [-14.771, -1.863, 18.791], [-16.331, -3.725, 18.791], [-11.122, 5.956, 18.791], [-12.683, 4.094, 18.791], [-14.244, 2.232, 18.791], [-15.804, 0.371, 18.791], [-17.365, -1.491, 18.791], [-16.838, 2.605, 18.791], [-18.399, 0.743, 18.791], [-9.23, 0.123, 20.792], [-10.264, 2.357, 20.792], [-11.825, 0.495, 20.792], [-13.386, -1.367, 20.792], [-14.946, -3.228, 20.792], [-11.298, 4.591, 20.792], [-12.858, 2.729, 20.792], [-14.419, 0.867, 20.792], [-15.98, -0.994, 20.792], [-17.541, -2.856, 20.792], [-7.67, 1.984, 20.792], [-13.892, 4.963, 20.792], [-15.453, 3.101, 20.792], [-17.014, 1.24, 20.792], [-18.574, -0.622, 20.792], [-8.703, 4.218, 20.792], [-19.608, 1.612, 20.792], [-9.737, 6.452, 20.792]]}, "structure_relaxed_by_DFT": {"cell_angstrom": [[-3.101, 6.702, 0.0], [-11.432, -6.702, 0.0], [0.0, 0.0, 26.292]], "elements": ["O", "O", "O", "O", "O", "O", "O", "O", "Hf", "Hf", "Hf", "Hf", "Hf", "Hf", "Hf", "Hf", "O", "O", "O", "O", "O", "O", "O", "O", "O", "O", "O", "O", "O", "O", "O", "O", "Hf", "Hf", "Hf", "Hf", "Hf", "Hf", "Hf", "Hf", "O", "O", "O", "O", "O", "O", "O", "O", "O", "O", "O", "O", "O", "O", "O", "O", "Hf", "Hf", "Hf", "Hf", "Hf", "Hf", "Hf", "Hf", "O", "O", "O", "O", "O", "O", "O", "O", "Ni", "Ni", "Ni", "Ni", "Ni", "Ni", "Ni", "Ni", "Ni", "Ni", "Ni", "Ni", "Ni", "Ni", "Ni", "Ni", "Ni", "Ni", "Ni", "Ni", "Ni", "Ni", "Ni", "Ni", "Ni", "Ni", "Ni", "Ni", "Ni", "Ni", "Ni", "Ni", "Ni", "Ni", "Ni", "Ni", "Ni", "Ni", "Ni", "Ni", "Ni", "Ni", "Ni", "Ni", "Ni", "Ni", "Ni", "Ni", "Ni", "Ni", "Ni", "Ni", "Ni", "Ni", "Ni", "Ni", "Ni", "Ni", "Ni", "Ni", "Ni", "Ni", "Ni", "Ni", "Ni", "Ni", "Ni", "Ni", "Ni", "Ni", "Ni", "Ni"], "positions_angstrom": [[-3.96, 3.54, 5.5], [-8.126, -3.162, 5.5], [-8.328, 2.864, 5.762], [-12.493, -3.838, 5.762], [-3.152, -1.296, 5.832], [-10.419, -1.296, 5.832], [-6.62, -0.48, 6.024], [-13.886, -0.48, 6.024], [-4.305, 5.24, 6.432], [-8.47, -1.462, 6.432], [-4.905, -1.871, 6.506], [-12.171, -1.871, 6.506], [-2.942, 2.302, 6.684], [-10.209, 2.302, 6.684], [-6.9, 1.568, 6.77], [-11.066, -5.134, 6.77], [-1.537, 0.674, 7.08], [-8.804, 0.674, 7.08], [-4.849, 1.566, 7.152], [-9.015, -5.136, 7.152], [-2.656, 4.088, 7.614], [-6.821, -2.614, 7.614], [-6.973, 3.426, 7.744], [-11.138, -3.276, 7.744], [-4.659, -0.916, 8.302], [-11.925, -0.916, 8.302], [-4.828, 5.121, 8.471], [-8.993, -1.581, 8.471], [-6.836, 0.906, 8.705], [-11.001, -5.796, 8.705], [-2.926, 1.838, 8.887], [-10.193, 1.838, 8.887], [-4.829, 0.87, 9.251], [-12.096, 0.87, 9.251], [-1.436, 0.379, 9.336], [-8.703, 0.379, 9.336], [-6.686, 4.411, 9.484], [-10.852, -2.291, 9.484], [-3.249, 3.911, 9.62], [-7.429, -2.776, 9.605], [-5.138, 2.944, 9.961], [-9.319, -3.744, 9.945], [-5.433, -2.801, 10.137], [-12.707, -2.786, 10.173], [-3.27, -0.352, 10.332], [-10.539, -0.352, 10.347], [-3.444, 5.708, 10.498], [-7.609, -0.992, 10.528], [-1.101, 1.393, 11.093], [-8.389, 1.35, 11.091], [-5.354, 0.721, 11.308], [-12.642, 0.741, 11.278], [-3.237, 3.174, 11.695], [-7.407, -3.471, 11.622], [-6.564, 4.081, 11.729], [-10.746, -2.578, 11.753], [-8.501, 3.141, 12.11], [-12.644, -3.534, 12.18], [-5.106, 2.6, 12.178], [-9.271, -4.068, 12.137], [-0.025, -0.034, 12.279], [-7.291, -0.061, 12.328], [-3.814, -0.587, 12.348], [-11.106, -0.513, 12.398], [-5.685, -1.498, 12.699], [-13.009, -1.42, 12.682], [-1.838, -0.662, 12.834], [-9.116, -0.575, 12.965], [-6.978, 1.894, 13.003], [-11.087, -4.819, 13.054], [-4.012, 1.152, 13.457], [-11.169, 1.36, 13.27], [-9.155, 0.223, 14.849], [-10.218, 2.5, 14.716], [-11.85, 0.712, 14.959], [-13.346, -1.175, 14.703], [-14.976, -2.947, 14.915], [-11.274, 4.746, 14.852], [-12.872, 3.02, 14.994], [-14.429, 1.152, 14.876], [-16.022, -0.749, 14.759], [-17.568, -2.579, 14.934], [-7.664, 2.209, 14.81], [-13.947, 5.154, 14.992], [-15.494, 3.348, 14.974], [-17.035, 1.553, 14.815], [-18.627, -0.362, 15.026], [-8.742, 4.487, 14.673], [-19.65, 1.905, 14.957], [-9.765, 6.678, 15.049], [-7.898, 0.769, 16.875], [-8.91, 2.995, 16.743], [-10.404, 1.086, 16.846], [-12.044, -0.732, 16.856], [-13.601, -2.584, 16.857], [-9.923, 5.208, 16.859], [-11.437, 3.322, 16.824], [-13.056, 1.497, 16.891], [-14.601, -0.366, 16.765], [-16.165, -2.224, 16.843], [-17.746, -4.069, 16.857], [-12.5, 5.543, 16.87], [-14.111, 3.717, 16.922], [-15.676, 1.858, 16.847], [-17.169, 0.002, 16.868], [-18.797, -1.84, 16.834], [-18.221, 2.237, 16.875], [-19.817, 0.406, 16.938], [-6.478, 1.154, 18.825], [-7.512, 3.388, 18.825], [-9.072, 1.526, 18.825], [-10.633, -0.336, 18.825], [-12.194, -2.197, 18.825], [-8.545, 5.622, 18.825], [-10.106, 3.76, 18.825], [-11.667, 1.898, 18.825], [-13.228, 0.037, 18.825], [-14.788, -1.825, 18.825], [-16.349, -3.687, 18.825], [-11.14, 5.994, 18.825], [-12.7, 4.132, 18.825], [-14.261, 2.271, 18.825], [-15.822, 0.409, 18.825], [-17.383, -1.453, 18.825], [-16.856, 2.643, 18.825], [-18.416, 0.781, 18.825], [-9.248, 0.161, 20.826], [-10.282, 2.395, 20.826], [-11.842, 0.533, 20.826], [-13.403, -1.328, 20.826], [-14.964, -3.19, 20.826], [-11.315, 4.629, 20.826], [-12.876, 2.767, 20.826], [-14.437, 0.906, 20.826], [-15.998, -0.956, 20.826], [-17.558, -2.818, 20.826], [-7.687, 2.022, 20.826], [-13.91, 5.001, 20.826], [-15.471, 3.14, 20.826], [-17.031, 1.278, 20.826], [-18.592, -0.584, 20.826], [-8.721, 4.256, 20.826], [-19.626, 1.65, 20.826], [-9.755, 6.49, 20.826]]}, "run_times": ["search of a film's placings with PET-MAD (144 atoms): 135 s on 16 vCPUs (AMD EPYC).", "r²SCAN+rVV10 relaxation of a slab (144 atoms): 670 s on 60 vCPUs (AMD EPYC).", "r²SCAN+rVV10 relaxation of a slab, 4 runs (72 atoms): 109 to 860 s each on 16 vCPUs (AMD EPYC, Intel Xeon).", "r²SCAN+rVV10 levels of a slab (144 atoms): 238 s on 60 vCPUs (AMD EPYC)."]}